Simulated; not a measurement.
{"formula": "K2HAsO4·6H2O", "space_group": "Cc", "property": "second-order optical susceptibility", "method": {"name": "r²SCAN perturbation theory to third order, for the electrons at low frequency with the ions held", "program": "The DFT code, with our own scripts for the figures over directions", "known_error": "In our tests on 17 crystals with gaps over 1.5 eV in r²SCAN, a main entry was typically 15% from the one measured with infrared light and at worst 3 times it, in NaNO₂, and small entries were far rougher."}, "notes": ["The response has local fields but no excitons, and keeps r²SCAN's own gap, which is about 5.1 eV on its k-mesh, though a mesh can miss the band edges.", "d is half of χ⁽²⁾, in Voigt's notation with x along a, y along b and z normal to both. Symmetry, and Kleinman's at low frequency, gives the entries that aren't listed, and all change sign in the inverted crystal.", "A powder's d is Kurtz and Perry's root mean square over orientations, which ignores phase matching. The largest d is a size, without its sign.", "Miller's ratio is the powder's d over the cube of the mean linear susceptibility.", "The groups that contain hydrogen are held in one orientation here. In a real crystal such groups often turn or are disordered, which can average their share of the effect away.", "The remaining notes are on the crystal's structure and ground state.", "The gap in r²SCAN is typically 20 to 30% too narrow, by our tests."], "values": {"powder_d_pm_per_V": 0.4, "largest_d_with_pump_and_harmonic_polarised_alike_pm_per_V": 0.82, "light_polarised_for_that_d": "at θ = 47° from z and φ = 0° from x", "d_pm_per_V": {"d13": -0.36, "d31": -0.34, "d32": -0.28, "d11": -0.17, "d33": -0.05, "d12": 0.04}, "refractive_indices_for_light_polarised": {"at θ = 48° from z and φ = 0° from x": 1.468, "along b": 1.478, "at θ = 42° from z and φ = 180° from x": 1.486}, "miller_ratio_pm_per_V": 0.243}, "structure": {"cell": {"a": 9.191, "b": 9.359, "c": 12.602, "beta": 94.16}, "sites": [["K", "4a", 0, 0.1312, 0], ["K", "4a", 0.1235, 0.2521, 0.7133], ["H", "4a", 0.0234, 0.0426, 0.2749], ["H", "4a", 0.0865, 0.2119, 0.4627], ["H", "4a", 0.158, 0.4565, 0.4626], ["H", "4a", 0.2085, 0.4835, 0.0776], ["H", "4a", 0.2255, 0.1249, 0.4848], ["H", "4a", 0.2642, 0.3293, 0.9481], ["H", "4a", 0.2855, 0.1393, 0.1616], ["H", "4a", 0.3038, 0.1367, 0.3339], ["H", "4a", 0.3362, 0.143, 0.0469], ["H", "4a", 0.3594, 0.2079, 0.8979], ["H", "4a", 0.3678, 0.4692, 0.2637], ["H", "4a", 0.3983, 0.0633, 0.64], ["H", "4a", 0.4267, 0.0346, 0.3831], ["As", "4a", 0.0802, 0.339, 0.2497], ["O", "4a", 0.026, 0.3651, 0.3735], ["O", "4a", 0.1303, 0.141, 0.5121], ["O", "4a", 0.1486, 0.1741, 0.237], ["O", "4a", 0.1866, 0.4701, 0.2107], ["O", "4a", 0.2373, 0.4944, 0.004], ["O", "4a", 0.2632, 0.2288, 0.9241], ["O", "4a", 0.3665, 0.1093, 0.1187], ["O", "4a", 0.3804, 0.1277, 0.3917], ["O", "4a", 0.4214, 0.1637, 0.6629], ["O", "4a", 0.4681, 0.4586, 0.295]], "relaxed_in": "r²SCAN", "starting_structure": "a calculated one from the Materials Project"}, "ground_state": {"method": "r²SCAN", "program": "dft", "energy_above_hull_meV_per_atom": 0, "magnetic_order": "none"}, "run_times": {"this_property": ["r²SCAN DFPT Raman tensors and χ⁽²⁾ with their ground state (52 atoms, 18 k-points, further k-points of its own for the field's response): 3.1 min on 16 vCPUs (Intel Xeon)."]}}